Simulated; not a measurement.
{"formula": "Ga2O3", "space_group": "C2/m", "property": "point defect", "of": {"defect": "Pt on Ga's site", "site": ["Ga", "4i", 0.3413, 0, 0.1855]}, "method": {"name": "r²SCAN supercell at one k-point, searched from several starting structures in PBEsol, corrected for its size, and set against HSE06's band edges, with the energies of the states that are stable or nearly so from a larger supercell of 160 atoms", "program": "VASP 6.6.1, with our DFT code for the band edges and the permittivity, and pydefect 0.10.1 for the correction", "known_error": "Twenty-nine levels of Ti to Cu, nearly all in tetrahedral semiconductors, were 0.2 eV from measured ones on average, but both in gaps of over 3.5 eV were 0.8 too high; formation energies were 0.5 eV off for Schottky and Frenkel pairs, nearly all in halides, and a like calculation of neutral oxygen vacancies was 0.8 eV off; those tests had no larger supercell and no 4d or 5d guest."}, "notes": ["Where Pt has a partly filled d or f shell, its levels are less sure, since r²SCAN misplaces such a shell.", "Spin–orbit coupling is left out, though it is strong in the 5d shell of Pt, so any level or spin that involves that shell is less sure.", "The remaining notes are on the crystal's structure and ground state.", "The gap in r²SCAN is typically 20 to 30% too narrow, by our tests."], "caution": "Some of these results are doubtful; see the notes after them.", "structure": {"cell": {"a": 12.255, "b": 3.039, "c": 5.808, "beta": 103.81}, "sites": [["Ga", "4i", 0.0905, 0, 0.2948], ["Ga", "4i", 0.3413, 0, 0.1855], ["O", "4i", 0.1642, 0, 0.6092], ["O", "4i", 0.1733, 0, 0.0635], ["O", "4i", 0.4963, 0, 0.7562]], "relaxed_in": "r²SCAN", "starting_structure": "a measured one from the Crystallography Open Database"}, "values": {"host_band_gap_eV": 4.18, "stable_charges": [2, 1, 0], "further_charges_may_be_stable": true, "transition_levels": [{"charges": "+2/+1", "above_valence_band_eV": 0.54, "below_conduction_band_eV": 3.64}, {"charges": "+1/0", "above_valence_band_eV": null, "below_conduction_band_eV": null}], "formation_energy_with_fermi_level_at_valence_band_top_eV": {"+2": -2.39, "+1": -1.85, "0": null, "-1": 5.86}, "formation_energy_with_fermi_level_in_mid_gap_eV": 0.24, "growth_for_these_energies": {"favours_the_defect": "most", "chemical_potentials_from_elements_at_0_K_eV": {"Pt": 0.0, "Ga": -3.57}, "in_equilibrium_with": ["O₂ gas at 1000 K and 1 bar", "elemental Pt"]}, "unpaired_electrons": {"+2": 1, "+1": 0, "0": 1}}, "ground_state": {"method": "r²SCAN", "program": "our DFT code", "energy_above_hull_meV_per_atom": 0, "magnetic_order": "none"}, "notes_on_the_results": {"notes": ["Charges from +3 to −1 were calculated, in a supercell of 80 atoms whose images lie 9.5 Å apart. There, at one mean-value k-point, away from Γ, VASP relaxed 62 defect structures with PBEsol, and then, with r²SCAN, the best at each charge that the defect held. A relaxation stops, often at its first step in the second functional, once it is predicted to gain under 4 meV more in the first or 8 meV in the second, and that gain is counted. One that runs out of steps may have up to 50 meV left. The size correction (after Kumagai and Oba) uses a static permittivity of 10.0 to 12.4 by axis. Each of two sites of Ga had its own search through the charges. The numbers here are for the site Ga2, on which the defect costs least in r²SCAN, to within 0.05 eV, at a charge of 0.", "Aligned by the mean electrostatic potential, HSE06's valence-band top lies 0.85 eV below r²SCAN's, and its conduction-band bottom 0.33 eV above r²SCAN's, whose gap is 3.00 eV with the supercell's settings. Unless it is said below, a deep level stays put while those edges move, so its depth changes by that edge's shift.", "With r²SCAN, VASP also relaxed the states that are stable or nearly so in a larger supercell, of 160 atoms whose images lie 12.2 Å apart, and corrected them likewise. That changed their energies by −0.05 eV at +2, −0.01 eV at +1 and −0.02 eV at 0 with the electron trapped. The results include those changes, while the structures, the relaxation that follows a capture and any other state's energy are the first cell's. Counting from the valence-band top, the first cell alone gave (+2/+1) at 0.50 eV; (+1/0) at 2.94 eV. Not all of that is settled.", "It isn't known whether the defect can turn negative.", "At a charge of +1, it has 6 O at 2.02 Å, where Ga had 6 O at 1.94 to 2.08 Å. At a charge of +2, with one unpaired electron and 49% of the atoms' spin on one Pt and one O, it has 6 O at 1.96 to 2.02 Å, where Ga had 6 O at 1.94 to 2.08 Å. At a charge of 0 the defect has the localised electron. 54% of its orbital is on one Pt, with 30% in all on two O nearby. The Pt's 6 bonds to O, of 2.02 Å, lengthen by between 0.00 and 0.25 Å.", "At a charge of −1 it or the atoms near it can rearrange, but the best such structure that was found misses being stable by 0.60 eV where it comes nearest: it has 4 O at 2.01 to 2.07 Å, where Ga had 6 O at 1.94 to 2.08 Å (of which 2 O are now 2.60 to 2.74 Å away), and one O atom has moved 0.9 Å away from the defect's site.", "The following capture's numbers are only for information, and aren't settled, since the energy of one of its two charges isn't. At a charge of 0 the defect can capture a hole from the valence-band top, which frees 2.93 eV. The atoms then move, by 2.0 amu^½ Å in mass-weighted distance, and give 1.28 eV to phonons, so the emission peaks at 1.65 eV. Of that relaxation, 0.33 eV is the correction for the cell's size, mostly for the ions' polarisation beyond it. The motion and its forces are only those within the cell. By the forces that set off that motion, the phonons' mean energy is 57 meV, and so the Huang–Rhys factor is 23. That makes the band 0.63 eV wide at half its height in the cold, and 0.71 eV at 300 K. The two states' parabolas cross 0.53 eV up, which is the classical barrier to capture without light. Any error in HSE06's gap passes into these energies.", "The levels on the other site are only for information, and are from r²SCAN's energies in the first supercell, counted from HSE06's valence-band top. On Ga1 it costs 2.43 eV more in mid-gap, and has (+3/+2) at 0.35 eV; (+2/+1) at 1.12 eV; (+1/0) at 2.46 eV; (0/−1) at 3.61 eV.", "At a charge of 0 the electron settles deeply on Pt, whose empty d levels r²SCAN may put far too low, so that charge's energy and levels aren't settled.", "These numbers aren't settled, and are only for information. With the Fermi level at the valence-band top, the formation energy came out at 1.08 eV at a charge of 0. A localised carrier's energy is from an orbital of the distorted cell without it, and moves with its band edge from r²SCAN to HSE06. Counted from the valence-band top, the runs put the level (+1/0) at 2.93 eV.", "With the Fermi level at the valence-band top, the formation energy is −0.72 eV at a charge of +3. By these runs that charge is never stable, and in a larger cell the defect may not keep it.", "O₂ is taken as no richer than at 1000 K and 1 bar, and all else is at 0 K. With the Fermi level less than 1.85 eV above the valence-band top its energy is below zero, so it would form until it had pushed the Fermi level back.", "The level (+2/+1) lies inside r²SCAN's own valence band, and would leave the gap if it moved with that edge to HSE06's. By this method, the last hole at a charge of +2 is bound hardly more deeply, if at all, than one that traps itself in the perfect crystal, which gains 0.67 eV with its self-interaction avoided. So it may belong or pass to the host, and that charge may not be stable. Each charge's spin was chosen at a k-point that splits degenerate levels, and in PBEsol unless another came close there, so a higher one may be the true one. Only the nearest neighbours are listed, so longer bonds may be left out. An element's sites are numbered in the order in which the structure lists them. HSE06 often makes so wide a gap too narrow, by a few tenths of an eV or, in the widest, by over 2 eV, so levels may lie further from one edge or both than is given, and one just inside the true gap may be missed. The edges' error also passes into the formation energies of charged states, and of those with a shallow or localised carrier.", "The functionals r²SCAN, HSE06 and DD-RSH-CAM agree that this defect can turn positive (a donor level), but not on whether it can also turn negative (an acceptor level): in r²SCAN it is stable at a charge of +2, +1 and 0; in HSE06 and DD-RSH-CAM at +2, +1, 0 and −1. A level counts here however deep it is, and needn't dope the crystal. Further charges may be stable in each. Of the levels that can be compared, (+2/+1) differs most: r²SCAN, HSE06 and DD-RSH-CAM put it 13%, 1% and 17% of the way up their gaps, and differ by 16% of the gap. Levels that aren't settled in r²SCAN are left out of this comparison, and the functionals may differ more on those. These results aren't independent: each hybrid starts from r²SCAN's structures and spins and tries no other charge, and r²SCAN takes HSE06's band edges.", "Across a series of dopants on Ga's site in this crystal, r²SCAN and HSE06 agree on the trend of the levels that both give as values. Among 8 dopants, 25 pairs of those levels have the same charges and lie at least 5% of the gap apart in some functional, and both put 25 of these pairs in the same order. That leaves out any level that one of them doesn't settle, on which they may agree less. On whether a dopant can turn positive, negative, both or neither anywhere in the gap, they agree for 9 of the 10 whose stable charges both give. DD-RSH-CAM has too few of those levels to be compared."]}, "run_times": {"this_property": ["Our DFT code, r²SCAN single point (10 atoms, 96 k-points): 14 s on 4 vCPUs (Intel Xeon).", "Our DFT code, HSE06 single point with band energies (10 atoms, 72 k-points, bands at 5 k-points): 32 s on 16 vCPUs (Intel Xeon).", "Our DFT code, r²SCAN single point with band energies (10 atoms, 200 k-points, bands at 4 k-points): 5 s on 4 vCPUs (Intel Xeon).", "Our DFT code, r²SCAN DFPT Γ-point phonons, permittivity and Born charges with their ground state (10 atoms, 96 k-points, further k-points of its own for the field's response): 20 s on 16 vCPUs (Intel Xeon).", "pydefect, finite-size charge corrections, 77 runs: 2 to 4 s each on 4 vCPUs, summing to 3.3 min.", "Its runs, timed or not, include those on the perfect crystal, and any on an element, but not those behind its hull of competing phases."]}}